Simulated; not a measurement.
{"step": "CH3NH* → CH2NH* + H*", "face": "IrAl(110)", "about": "Part of a network of reactions for the thermal atomic layer deposition of IrAl on itself. The slab was cut from the crystal at rev-vdW-DF2's lattice (a = 3.006 Å), and is 6.5 Å thick, with its lowest 50% of atoms held and Al and Ir outermost. In rev-vdW-DF2 it had the lowest surface energy, by only 1 to 3%, of 8 endings of 5 low-index faces that aren't polar, each in its smallest cell, at chemical potentials midway between those of the film's equilibria with its two neighbouring solids. In rev-vdW-DF2's tests of this slab with Cl, CO and an adatom, a finer k-mesh than the energies' moved an energy of adsorption by up to 0.04 eV (2.2%), a wider cell (where the site was the same) by 0.02 eV (1.0%), and more held layers by 0.08 eV (4.1%), where the percentages are of those energies' mean size.", "method": "Plane-wave PAW DFT in our DFT code. rev-vdW-DF2 made the structures and vibrations, from starts that learned potentials proposed, and r²SCAN+rVV10, optB88-vdW and RPBE are single points on those structures. optB88-vdW is close kin to rev-vdW-DF2, so their agreement shows little, and RPBE has no dispersion, so it binds large fragments too weakly. A star marks what is adsorbed. Each fragment is alone in its cell on a clean face, where a film that grows is crowded and rough. Energies are electronic, with no zero-point energy unless they say so. The slab is Al32Ir32, with its lowest 32 atoms held, in a cell of 1.02 nm² by 22.5 Å, with a dipole correction. Its k-mesh is 2×2 shifted for structures and 3×3 for energies, which are extrapolated from a Gaussian smearing of 0.2 eV. Each energy had a search for lower electronic states. rev-vdW-DF2's also tested for a magnet, and the other methods have spin only where it found one. Wavenumbers are with the slab held still, so by the reduced mass the stretch of a bond to one of its atoms is too low, by up to about half where that atom is much the lighter. Reactants and products are each at their lowest found, and apart, from runs that aren't among those timed here. Atoms count as bonded within 1.22 times the sum of their covalent radii plus 0.1 Å, and hollows of different stacking aren't told apart.", "search": "The learned potential PET-MAD began 18 scans and 40 guesses with the bonds half made, and refined the lowest, which it also tried at 24 other places. Another learned potential climbed from 32 copies of the lowest tops. DFT tried 1 of the lowest paths, and a lower one may exist. Moves between sites and conformers are taken to be faster than the step. One calculator jumped between all these structures, which is the likely cause of any warning on its trajectory's energy.", "known_errors": ["Against 15 barriers of small molecules on Ru, Rh, Ir and NiAl, derived from measurements (three are those of functionals that match molecular beams, one of them RPBE), the mean absolute error was 0.41 eV (46% of the mean size) in rev-vdW-DF2, 0.50 (55%) in r²SCAN+rVV10, 0.35 (39%) in optB88-vdW and 0.16 (18%) in RPBE. On average rev-vdW-DF2 put the 7 from the gas 0.56 eV (77%) too low, the 5 splittings on the surface 0.29 eV (31%) too low and the 3 recombinations 0.28 eV (22%) too high. In rev-vdW-DF2, 29 differences between them of over 0.2 eV (0.87 on average) were 58% off, and 86% had the right sign. So rev-vdW-DF2 missed our pass mark (0.2 eV and 25%, with differences under 50% off and 85% right in sign). RPBE met it. Trends between faces are barely tested. No measured case had a halogen, a precursor or a large ligand, or was on Mo or a silicide.", "A random 162 steps were searched again on PET-MAD alone, about three times as hard and from another seed. In rev-vdW-DF2 its top was over 0.1 eV lower (about 14% of a typical barrier) in 24, and that much higher in 11. Only 10 of the lower ones were converged saddles that lead to the products, and those were at most 0.5 eV lower.", "As a test of the program alone, VASP made r²SCAN+rVV10 single points on the same structures for 1099 steps of smaller fragments without spin. Its barriers differed from our DFT code's by a mean 0.004 eV (0.6% of their mean size), and by at most 0.03."], "outcome": "The top is a saddle that was converged on DFT's forces, with a negative curvature along its mode. DFT relaxations from its two sides gave the structures before and after it. Those could stop at 0.05 eV/Å, so either may be a shelf and no true minimum.", "top_above_the_reactants_eV": {"rev-vdW-DF2": 0.63, "r²SCAN+rVV10": 0.53, "optB88-vdW": 0.75, "RPBE": 0.79, "range": "0.26 eV, 39% of their mean size (0.22 eV without RPBE)"}, "reaction_energy_eV": {"rev-vdW-DF2": -0.26, "r²SCAN+rVV10": -0.35, "optB88-vdW": -0.16, "RPBE": -0.08, "range": "0.27 eV, 127% of their mean size (0.19 eV without RPBE)", "signs": "agree"}, "rates": {"about": "By transition-state theory, at kT/h over the highest in free energy of the top and the two sides, with no tunnelling, diffusion or count of equivalent paths. Where two fragments meet, a constant is per site, and is to be multiplied by both coverages. The adsorbate's atoms vibrate harmonically on a rigid slab, with imaginary modes and those under 50 cm⁻¹ raised to that, which understates the entropy of what is loosely bound.", "°C": [200, 300, 400], "forward": {"rev-vdW-DF2_zero_point_change_to_the_top_eV": -0.14, "rev-vdW-DF2_prefactor_over_the_top_at_300_°C_per_s": "2.3e+12", "log10_rate_constant_per_s": {"rev-vdW-DF2": [7.1, 8.1, 8.7], "r²SCAN+rVV10": [8.2, 8.9, 9.5], "optB88-vdW": [5.7, 6.9, 7.8], "RPBE": [5.4, 6.6, 7.5], "range": [2.8, 2.3, 2.0], "range_without_RPBE": [2.5, 2.0, 1.7]}}, "backward": {"rev-vdW-DF2_zero_point_change_to_the_top_eV": 0.0, "rev-vdW-DF2_prefactor_over_the_top_at_300_°C_per_s": "3.6e+12", "log10_rate_constant_per_s": {"rev-vdW-DF2": [3.0, 4.7, 5.9], "r²SCAN+rVV10": [3.1, 4.8, 6.0], "optB88-vdW": [2.8, 4.5, 5.7], "RPBE": [3.3, 4.9, 6.0], "range": [0.5, 0.4, 0.3], "range_without_RPBE": [0.3, 0.3, 0.3]}}}, "in_rev-vdW-DF2": {"apart": {"CH3NH*": "N to 1 Al and 1 Ir", "CH2NH*": "C to 1 Ir; N to 1 Al and 1 Ir", "H*": "H to 1 Ir"}, "along_the_path": {"before": {"eV_against_the_top_on_the_structures_mesh": -0.68, "parting_C1–H3_Å": 1.1, "bonded": "N to 1 Al and 1 Ir"}, "top": {"eV_against_the_top_on_the_structures_mesh": 0.0, "parting_C1–H3_Å": 1.46, "bonded": "C to 1 Ir; H to 1 Ir; N to 1 Al and 1 Ir"}, "after": {"eV_against_the_top_on_the_structures_mesh": -0.48, "parting_C1–H3_Å": 2.25, "bonded": "C to 1 Ir; H to 1 Al and 1 Ir; N to 1 Al and 1 Ir"}}, "at_the_top": {"bonds_to_the_slab_Å": {"C1–Ir(s)": [2.33], "H3–Ir(s)": [1.65], "N5–Al(s)": [1.93], "N5–Ir(s)": [2.2]}, "own_bonds_Å": {"C1–H2": 1.1, "C1–H4": 1.11, "C1–N5": 1.46, "N5–H6": 1.03}, "bader_charge_e": -0.62, "bader_charges_e": {"C1": 0.2, "H2": 0.03, "H3": 0.01, "H4": 0.03, "N5": -1.25, "H6": 0.36}, "work_function_eV": {"clean": 5.22, "with_it": 4.5}, "d_band_centre_of_the_bonded_atoms_when_clean_eV": -1.69, "largest_move_of_a_slab_atom_Å": 0.17, "wavenumbers_cm-1": "768i 193 244 364 405 450 600 748 837 991 1150 1170 1288 1432 2000 2900 2982 3326", "structure_Å": "C1 0.00 0.00 1.97; H2 1.01 0.15 2.37; H3 -0.52 1.26 1.43; H4 -0.73 0.23 2.77; N5 -0.22 -1.35 1.44; H6 -0.42 -2.03 2.19; Ir(s) -0.05 1.00 -0.13; Al(s) 1.03 -1.64 0.01; Ir(s) -1.72 -1.37 -0.17"}}, "run_times": ["a search for a fragment's poses with the learned potential PET-MAD (70 atoms): 94 s on 16 vCPUs (AMD EPYC).", "a search for a step's saddles with the learned potential PET-MAD (70 atoms): 681 s on 16 vCPUs (AMD EPYC).", "rev-vdW-DF2 search for a saddle and its ends in our DFT code, with the learned potential PET-MAD choosing the steps (70 atoms): 294 s on 16 vCPUs (Intel Xeon).", "rev-vdW-DF2 relaxation of a slab in our DFT code (64 atoms): 18 s on 16 vCPUs (AMD EPYC).", "rev-vdW-DF2 single point on a slab in our DFT code, with a search for lower electronic states, 3 runs (64 to 70 atoms): 18 to 222 s each on 16 vCPUs (AMD EPYC, Intel Xeon).", "r²SCAN+rVV10 single point on a slab in our DFT code, with a search for lower electronic states, 2 runs (64 to 70 atoms): 67 to 218 s each on 16 vCPUs (AMD EPYC, Intel Xeon).", "optB88-vdW single point on a slab in our DFT code, with a search for lower electronic states, 2 runs (64 to 70 atoms): 24 to 30 s each on 16 vCPUs (AMD EPYC).", "RPBE single point on a slab in our DFT code, with a search for lower electronic states, 2 runs (64 to 70 atoms): 18 to 128 s each on 16 vCPUs (AMD EPYC, Intel Xeon).", "searches for saddles and their ends with a learned potential, and not DFT (70 atoms): 5 s on one shared H100.", "rev-vdW-DF2 force constants of an adsorbate by finite differences in our DFT code (70 atoms): 311 s on 16 vCPUs (AMD EPYC)."]}